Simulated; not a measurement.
{"formula": "GaSb", "space_group": "F-43m", "property": "point defect", "of": {"defect": "interstitial Sb"}, "method": {"name": "HSE06 supercell at one k-point, with the atoms relaxed from where r²SCAN+rVV10 left them after a search in PBEsol, and corrected for its size, with r²SCAN+rVV10's changes of energy in a larger supercell of 128 atoms", "program": "VASP 6.6.1, with our DFT code for the band gap and the permittivities, our DFT code for the step to the valence-band top, and pydefect 0.10.1 for the correction", "known_error": "This sort of defect wasn't checked systematically, but donors' levels deeper than 0.1 eV were 0.3 eV from measured ones on average, and anion vacancies' 0.5 eV; those tests had no larger supercell and no relaxation in the hybrid. Any check of this hybrid's levels against measurement, here or in the notes, used r²SCAN's step from the supercell's highest filled level to the valence-band top. None was repeated with the hybrid's own step, which is used here. That step is calculated in our DFT code, and is taken to be the same in VASP."}, "notes": ["Charges from +1 to −3 were calculated, in a supercell of 54 atoms whose images lie 12.9 Å apart. There, at one mean-value k-point, away from Γ, VASP relaxed 19 defect structures with PBEsol, and then, with r²SCAN+rVV10, the best at each charge that the defect held. A relaxation stops, often at its first step in the second functional, once it is predicted to gain under 4 meV more in the first or 8 meV in the second, and that gain is counted. One that runs out of steps may have up to 50 meV left. The size correction (after Kumagai and Oba) uses a static permittivity of 16.2. Across a direct gap of only 0.52 eV that permittivity may be too large, and so the correction too small.", "Each charge's spin was chosen in PBEsol, at a k-point that splits degenerate levels, so a higher one may be the true one. Only the nearest neighbours are listed, so longer bonds may be left out.", "The remaining notes are on the crystal's structure and ground state.", "Without spin–orbit coupling, a narrow gap in r²SCAN+rVV10 of a compound of Sb, Te, Hg or Tl can be too wide as well as too narrow.", "With spin–orbit coupling a gap in r²SCAN+rVV10 is usually too narrow, so it needn't be nearer the real one than the gap without."], "caution": "Some of these results are doubtful; see the notes after them.", "values": {"host_band_gap_eV": 0.87, "stable_charges": [1, 0, -1], "transition_levels": [{"charges": "+1/0", "above_valence_band_eV": 0.22, "below_conduction_band_eV": 0.66}, {"charges": "0/-1", "above_valence_band_eV": 0.78, "below_conduction_band_eV": 0.1}]}, "structure": {"cell": {"a": 6.104}, "sites": [["Ga", "4a", 0, 0, 0], ["Sb", "4c", 0.25, 0.25, 0.25]], "relaxed_in": "r²SCAN+rVV10", "starting_structure": "a calculated one from the Materials Project"}, "ground_state": {"method": "r²SCAN+rVV10", "program": "our DFT code", "energy_above_hull_meV_per_atom": 0, "magnetic_order": "none"}, "notes_on_the_results": {"notes": ["VASP then relaxed the perfect cell and six of the defect's structures in HSE06, on the same lattice but without dispersion forces. The perfect cell's atoms hardly moved. The valence-band top is the perfect cell's highest level, moved by HSE06's own step from its k-point to the true top, and the gap of 0.9 eV is HSE06's by our DFT code. These values leave out spin–orbit coupling, which narrows the ground state's gap by 0.22 eV. The step from the perfect cell's highest filled level to the valence-band top is 0.20 eV, by two HSE06 runs in our DFT code on r²SCAN+rVV10's structures: the perfect supercell at its one k-point, and the crystal's own cell on a k-mesh. Having only one k-point shifts that level, usually downwards through the exact exchange, and counting the step from it cancels that error.", "With r²SCAN+rVV10, VASP also relaxed the states that are stable or nearly so in a larger supercell, of 128 atoms whose images lie 17.3 Å apart, and corrected them likewise. That changed their energies by −0.06 eV at +1, +0.07 eV at 0 and −0.01 eV at −1. HSE06 wasn't run in that cell, and its energies at those charges are given the same changes.", "As the Fermi level rises through the gap, the defect's charge goes from +1 to 0, then −1. (+1/0) lies 0.22 eV above the valence-band top and 0.66 eV below the conduction-band bottom. (0/−1) lies 0.78 eV above the valence-band top and 0.10 eV below the conduction-band bottom.", "Counting from the valence-band top, the study from r²SCAN+rVV10's energies, in the same gap, has (+1/0) at 0.14 eV; (0/−1) at 0.71 eV.", "At a charge of −1, it has 3 Ga at 2.49 to 2.77 Å and 2 Sb at 2.89 to 3.01 Å, and one Sb atom has moved 1.6 Å away from it. At a charge of 0, with one unpaired electron and 58% of the atoms' spin on two Sb, it has 3 Ga at 2.53 to 2.84 Å and 2 Sb at 2.81 to 3.06 Å, and one Sb atom has moved 1.5 Å away from it. At a charge of +1, it has 3 Ga at 2.59 to 2.89 Å and 1 Sb at 2.73 Å, and one Sb atom has moved 1.6 Å away from it.", "The defect's own relaxation in HSE06 gained 0.02 eV at +1, 0.01 eV at 0, 0.01 eV at −1, 0.01 eV at −2 and 0.02 eV at −3.", "No figures are given for its capture of an electron at a charge of +1, since the runs don't settle how much energy the atoms then give to phonons.", "At a charge of −3 at least one starting structure didn't settle, or rearranged the whole cell, and is left out.", "The level (0/−1) lies so near the conduction-band bottom that the charge −1 may not be stable."]}, "run_times": {"this_property": ["Our DFT code, r²SCAN single point, 2 runs (2 atoms): 3 s (6×6×6 k-mesh) and 4 s (9×9×9 k-mesh) on 4 vCPUs (AMD EPYC).", "Our DFT code, r²SCAN single point with band energies, 3 runs (2 atoms, 7×7×7 k-mesh): from 3 s (bands at 9 k-points) to 5 s (bands at 83 k-points) on 4 vCPUs (AMD EPYC), summing to 12 s.", "Our DFT code, HSE06 single point with band energies (2 atoms, 7×7×7 k-mesh, bands at 3 k-points): 19 s on 16 vCPUs (AMD EPYC).", "Our DFT code, r²SCAN DFPT Γ-point phonons, permittivity and Born charges with their ground state (2 atoms, 9×9×9 k-mesh, 9×9×9 k-mesh for the density and further k-points of its own for the field's response): 13 s on 4 vCPUs (AMD EPYC).", "pydefect, finite-size charge corrections, 35 runs: 2 to 3 s each on 4 vCPUs, summing to 72 s.", "Our DFT code, HSE06 single point of the perfect supercell for the step to the valence-band top (54 atoms, 1 k-point): 91 s on 16 vCPUs (Intel Xeon).", "Our DFT code, HSE06 single point with band edges for the step to the valence-band top (2 atoms, 392 k-points): 33 s on 16 vCPUs (Intel Xeon).", "Its runs, timed or not, include those on the perfect crystal, and the semilocal search for the defect's structures."]}}